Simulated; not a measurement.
{"formula": "Ca2Cu7Al3", "space_group": "P2/m", "property": "Bader charges", "method": {"name": "r²SCAN, with Bader's analysis of the density", "program": "our DFT code", "known_error": "In our tests on over 100 crystals, our DFT code's and VASP's mean charges of an element differed by 0.01 e in the median, and by about 0.3 e at most, in perchlorates, where our DFT code's match a calculation with all the electrons."}, "notes": ["Sites are numbered by element in the order of the structure's list, and are given only where an element's atoms differ by 0.05 e or more.", "A Bader charge is not an oxidation state: in a salt it's usually smaller, and in an alloy it also counts how the atoms share the space.", "Our own script averages the atoms' charges, and gives any maximum of the density on a bond between two like atoms of a non-metal or metalloid to those atoms.", "Electrons between the atoms, as in an electride, count as an atom's unless the density has a maximum there."], "values": {"mean_charges_e": {"Ca": 1.38, "Cu": -0.82, "Al": 0.99}, "charges_of_unlike_sites_e": {"Cu1": -0.63, "Cu2": -0.57, "Cu3": -0.89, "Cu4": -1.12, "Cu5": -0.7, "Al1": 0.83, "Al2": 1.07}, "mean_basin_volumes_Å3": {"Ca": 13.2, "Cu": 17.8, "Al": 12.5}}, "structure": {"cell": {"a": 5.184, "b": 4.083, "c": 8.908, "beta": 90.77}, "sites": [["Ca", "2m", 0.2506, 0, 0.2458], ["Cu", "1b", 0, 0.5, 0], ["Cu", "1e", 0.5, 0.5, 0], ["Cu", "1f", 0, 0.5, 0.5], ["Cu", "2m", 0.2487, 0, 0.5846], ["Cu", "2m", 0.2495, 0, 0.917], ["Al", "1h", 0.5, 0.5, 0.5], ["Al", "2n", 0.2395, 0.5, 0.7554]], "relaxed_in": "r²SCAN", "starting_structure": "a calculated one from the Open Quantum Materials Database"}, "ground_state": {"method": "r²SCAN", "program": "our DFT code", "energy_above_hull_meV_per_atom": 5, "magnetic_order": "none"}, "run_times": {"this_property": ["Our DFT code, r²SCAN single point with Bader charges (12 atoms, 448 k-points): 27 s on 16 vCPUs (AMD EPYC)."]}}